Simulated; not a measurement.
{"formula": "CaIrGa", "space_group": "Pnma", "property": "Mössbauer parameters", "of": {"nucleus": "193Ir"}, "method": {"name": "r²SCAN", "program": "dft", "known_error": "These runs use's own PAW data, which differ from the ground state's."}, "notes": ["Spin–orbit coupling is left out, which can move the gradients at and beside Ir. In our tests it moved some heavy elements' by next to nothing, and Bi's in Bi₂Se₃ by over half."], "structure": {"cell": {"a": 7.233, "b": 4.4, "c": 7.231}, "sites": [["Ca", "4c", 0.0082, 0.25, 0.1865], ["Ir", "4c", 0.3234, 0.25, 0.9171], ["Ga", "4c", 0.1786, 0.25, 0.5968]], "relaxed_in": "r²SCAN", "starting_structure": "a calculated one from the Open Quantum Materials Database"}, "values": {"sites": {"Ir": {"isomer_shift_mm_per_s": 0.88, "quadrupole_splitting_mm_per_s": 1.86, "Vzz_1e21_V_per_m2": 11.4, "asymmetry": 0.62, "Vzz_axis": "at 77° to its shortest bond (to Ga)"}}}, "ground_state": {"method": "r²SCAN", "program": "dft", "energy_above_hull_meV_per_atom": 0, "magnetic_order": "none"}, "notes_on_the_results": {"notes": ["The parameters are for atoms at rest. Velocities are for the γ ray of 73 keV. The splitting has the sign of eQVzz, for the ground level's tabulated quadrupole moment Q of +751 mb (Stone, IAEA, INDC(NDS)-0833, 2021).", "By Löwdin's projections in the DFT code, Ir's d orbitals hold 8.24 electrons, and dxy + dx²−y² − (dxz + dyz)/2 − dz² is −0.05, with z along the axis of Vzz. These counts move charge from anions to cations, so they compare only between sites with like neighbours, and to about 0.03 electron. A positive imbalance makes Vzz more positive, but uneven p orbitals, which aren't counted, often outweigh it.", "The isomer shift is against Ir metal, from the density at the nucleus by a straight line that is fitted to the measured shifts of 7 sites. So few sites make the known error itself unsure, and five of them are complex ions, which we calculated in salts of our own choice."]}, "run_times": {"this_property": ["r²SCAN single point with electric field gradients (12 atoms, 840 k-points): 68 s on 4 vCPUs (Intel Xeon).", "r²SCAN single point with electric field gradients on a coarser k-mesh as a check (12 atoms, 400 k-points): 30 s on 4 vCPUs (Intel Xeon).", "r²SCAN single point (12 atoms, 400 k-points): 17 s on 16 vCPUs (AMD EPYC).", "Together these used 11 vCPU-minutes."]}}